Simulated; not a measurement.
{"formula": "CuZrF6·4H2O", "space_group": "P2_1/c", "property": "electronic permittivity and Born charges", "method": {"name": "HSE06 perturbation theory, with the ions held, on the structure from r²SCAN+rVV10, in its magnetic order", "program": "dft", "known_error": "In our tests of HSE06 on 15 magnetic insulators, beside four in which it gave no value or didn't finish, the electronic permittivity was typically 6% from the measured one, and no crystal's mean error was much over 10%, except in two compounds of Eu, whose values were 20 and 51% too high, but no tested crystal was molecular or hydrogen-bonded or was made of layers or chains."}, "notes": ["The indices and the reflectance, at normal incidence, hold well below the gap and above the vibrations, and the polarisability is by Clausius and Mossotti's relation. A single permittivity is a mean over directions, and the single index and the reflectance follow from the mean electronic permittivity. The principal indices are listed lowest first, and the birefringence is their spread.", "Tensors have x along a and y in the plane of a and b, and a Born tensor is that of the atom at its site's listed position, with a row for each direction of the field. An element's sites are numbered in the structure's order.", "The structure's stability wasn't tested in HSE06.", "The remaining notes are on the crystal's structure and ground state.", "Without a U, the gap in r²SCAN+rVV10 of a compound with moments on an open d shell can be several times too narrow.", "r²SCAN+rVV10 can choose the wrong magnetic order, or give one to a crystal that really has none."], "caution": "The crystal's structure or ground state is in some doubt; see the notes after the results.", "structure": {"cell": {"a": 5.457, "b": 9.867, "c": 7.473, "beta": 104.26}, "sites": [["Cu", "2a", 0, 0, 0], ["Zr", "2d", 0.5, 0, 0.5], ["O", "4e", 0.1179, 0.1596, 0.8887], ["O", "4e", 0.2491, 0.6214, 0.4302], ["H", "4e", 0.2139, 0.22, 0.9843], ["H", "4e", 0.2214, 0.1485, 0.7995], ["H", "4e", 0.2252, 0.6322, 0.2968], ["H", "4e", 0.238, 0.7125, 0.4796], ["F", "4e", 0.2574, 0.0617, 0.2704], ["F", "4e", 0.2375, 0.6245, 0.0626], ["F", "4e", 0.3825, 0.1553, 0.6363]], "relaxed_in": "r²SCAN+rVV10", "starting_structure": "a calculated one from the Materials Project"}, "values": {"electronic_permittivity": 2.17, "refractive_index": 1.47, "principal_refractive_indices": [1.445, 1.483, 1.49], "birefringence": 0.045, "reflectance_below_the_gap": 0.037, "electronic_polarisability_Å3_per_formula_unit": 13.1, "electronic_permittivity_tensor": [[2.13, 0, -0.06], [0, 2.2, 0], [-0.06, 0, 2.18]], "born_charges_e": [{"site": "Cu", "mean": 2.0, "tensor": [[1.96, 0.06, -0.02], [-0.02, 2.05, -0.03], [-0.04, 0.14, 1.97]]}, {"site": "Zr", "mean": 4.6, "tensor": [[4.54, -0.14, 0.05], [0.08, 4.61, -0.08], [0.07, -0.17, 4.64]]}, {"site": "O1", "mean": -0.98, "tensor": [[-0.89, -0.16, 0.16], [-0.18, -1.03, -0.02], [0.24, 0, -1.01]]}, {"site": "O2", "mean": -0.95, "tensor": [[-0.9, -0.26, 0.19], [-0.17, -1.0, -0.09], [0.11, -0.07, -0.95]]}, {"site": "H1", "mean": 0.57, "tensor": [[0.42, 0.12, 0.2], [0.13, 0.75, 0.35], [0.1, 0.17, 0.54]]}, {"site": "H2", "mean": 0.61, "tensor": [[0.7, -0.05, -0.4], [-0.06, 0.31, 0.01], [-0.42, 0.04, 0.81]]}, {"site": "H3", "mean": 0.56, "tensor": [[0.46, -0.04, -0.3], [-0.04, 0.31, 0.03], [-0.13, 0.06, 0.92]]}, {"site": "H4", "mean": 0.58, "tensor": [[0.37, 0.12, 0.06], [-0.05, 0.95, 0.29], [0, 0.23, 0.41]]}, {"site": "F1", "mean": -1.21, "tensor": [[-1.0, 0.12, -0.62], [0.13, -0.8, 0.22], [-0.61, 0.21, -1.83]]}, {"site": "F2", "mean": -1.23, "tensor": [[-1.29, 0.55, 0.32], [0.51, -1.4, -0.04], [0.29, -0.06, -1.01]]}, {"site": "F3", "mean": -1.25, "tensor": [[-1.12, 0.44, 0.38], [0.44, -1.43, -0.22], [0.41, -0.27, -1.19]]}]}, "ground_state": {"method": "r²SCAN+rVV10", "program": "dft", "energy_above_hull_meV_per_atom": 8, "magnetic_order": "ferromagnetic", "kind_of_order_is_decided_in_this_method": false}, "notes_on_the_results": {"notes": ["The remaining notes are on the crystal's structure and ground state.", "The magnetic order is undecided, since the lowest states are too close to rank with confidence.", "The gap depends on the order: in r²SCAN+rVV10 and on the same k-points, another state, with opposed spins and no net moment, has a gap that is 0.08 eV wider."]}, "run_times": {"this_property": ["HSE06 single point (40 atoms, 12 k-points, spin-polarised): 41 s on 16 vCPUs (Intel Xeon).", "HSE06 DFPT permittivity and Born charges with their ground state (40 atoms, 12 k-points, further k-points of its own for the field's response, spin-polarised): 5.8 min on 32 vCPUs (Intel Xeon).", "Together these used 3.3 vCPU-hours."]}}